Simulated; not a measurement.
{"formula": "NiSnTeO6", "space_group": "P-31c", "property": "surface energy and band edges", "of": {"face": "(1 0 -1 0)", "termination": "NiO2 (out of NiTeO4), with TeO2 (out of NiTeO4) at 1.41 Å and Sn2O4 at 2.88 Å beneath it as cut"}, "method": {"name": "r²SCAN+U (U = 2.4 eV on Ni) on a slab, with HSE06 for the band edges that are marked so", "program": "dft", "known_error": "Magnets with a gap are untested, and on ten faces of other crystals ionisation energies were on average 0.8 eV too low in r²SCAN and 0.4 eV off in HSE06, and up to 1.7 and 1.1 too low. No slab in those tests had a U."}, "notes": ["The slab was started in the crystal's magnetic order, and no other was tried at the face.", "The band edges are the crystal's own, and leave out the face's states in the gap.", "The moments are sizes, for each element's outermost atoms, however deep those lie. Each is within a sphere whose radius is about 0.4 of its atom's shortest bond, so a change in that bond at the face changes the value by that alone.", "The cut isn't flat, but goes round some atoms.", "The cut breaks 8.9 Ni–O (2.04 Å) and 8.9 Sn–O (2.09 Å) bonds per nm², for the two new faces together.", "With a U, the d or f electrons at a face may have several states, and no other was sought.", "The slab is bare and stoichiometric. A learned potential (PET-OMat) chose its cut and starting positions, from which r²SCAN+U relaxed it, with its middle held. A reconstruction may have been missed.", "The values leave out spin–orbit coupling.", "The remaining notes are on the crystal's structure and ground state.", "In our tests on oxides of divalent Mn or Ni, the gap in r²SCAN with a U was mostly too narrow, by up to 1.8 eV.", "r²SCAN+U can choose the wrong magnetic order, or give one to a crystal that really has none."], "values": {"surface_energy_J_per_m2": 1.42, "ionisation_energy_eV": 7.56, "electron_affinity_eV": 6.17, "ionisation_energy_hse06_eV": 8.32, "electron_affinity_hse06_eV": 6.01, "gap_at_face_eV": 0.82, "filled_surface_states_above_valence_top_eV": 0.57, "tensile_surface_stress_averaged_over_directions_N_per_m": 0.4, "outer_atoms_move_out_from_slab_middle_A": {"O": -0.06, "Ni": -0.16}, "moment_within_spheres_of_topmost_atoms_μB": {"Ni": 1.59}, "their_moment_within_spheres_in_the_crystal_μB": {"Ni": 1.69}}, "structure": {"cell": {"a": 5.073, "c": 8.894}, "sites": [["Ni", "2c", "1/3", "2/3", 0.25], ["Sn", "2b", 0, 0, 0], ["Te", "2d", "2/3", "1/3", 0.25], ["O", "12i", 0.0173, 0.3512, 0.6296]], "relaxed_in": "r²SCAN+U (U = 2.4 eV on Ni)", "starting_structure": "a calculated one from the Alexandria database", "slab": {"atoms": 90, "thickness_A": 22.0, "surface_cell": {"a": 5.07, "b": 8.89, "gamma": 90.0}}}, "ground_state": {"method": "r²SCAN+U", "program": "dft", "energy_above_hull_meV_per_atom": 40, "magnetic_order": "antiferromagnetic"}, "notes_on_the_results": {"notes": ["The remaining notes are on the crystal's structure and ground state.", "The crystal lies 40 meV per atom above another structure of this formula, one built by analogy with a form of NiPtTeO₆, in space group P4_2nm."]}, "run_times": {"this_property": ["The learned potential PET-OMat, first guess at the structure, which DFT may not use (18 atoms): 11 s on 4 vCPUs (AMD EPYC).", "The learned potential PET-OMat, screening and relaxations of candidate slabs, 4 runs: from 86 s (at most 96 atoms, 1 face) to 6.5 min (at most 96 atoms, 11 faces) on 16 vCPUs (AMD EPYC), summing to 14 min.", "r²SCAN+U relaxation in a fixed cell (72 atoms, 8 k-points, spin-polarised, cell with vacuum, 6 steps): 91 s on 16 vCPUs (AMD EPYC).", "r²SCAN+U relaxation in a fixed cell (54 atoms, 8 k-points, spin-polarised, cell with vacuum, 5 steps): 6 s on one H100 GPU.", "r²SCAN+U single point, 2 runs (spin-polarised, cell with vacuum): 6 s (54 atoms, 24 k-points) and 8 s (72 atoms, 18 k-points) on one H100 GPU.", "r²SCAN+U single point, 2 runs (18 atoms, spin-polarised): 1.8 min (198 k-points) and 1.9 min (192 k-points) on 4 vCPUs (Intel Xeon 6975P-C).", "r²SCAN+U relaxation in a fixed cell, 8 runs (spin-polarised, cell with vacuum): from 30 s (36 atoms, 16 k-points, 7 steps) to 6.0 min (108 atoms, 15 k-points, 8 steps) on 16 vCPUs (AMD EPYC), summing to 23 min.", "r²SCAN+U single point, 14 runs (spin-polarised): from 15 s (36 atoms, 16 k-points, cell with vacuum) to 6.1 min (108 atoms, 24 k-points, cell with vacuum) on 16 vCPUs (AMD EPYC), summing to 30 min.", "r²SCAN+U single point, 2 runs (spin-polarised): 16 s (18 atoms, 48 k-points) and 41 s (36 atoms, 9 k-points, cell with vacuum) on 4 vCPUs (AMD EPYC).", "r²SCAN+U single point with band energies, 5 runs (spin-polarised, cell with vacuum): from 57 s (54 atoms, 16 k-points, bands at 14 k-points) to 12 min (108 atoms, 24 k-points, bands at 29 k-points) on 16 vCPUs (AMD EPYC), summing to 35 min.", "r²SCAN+U single point with band energies (18 atoms, 48 k-points, bands at 1 k-point, spin-polarised): 18 s on 4 vCPUs (AMD EPYC).", "HSE06 single point (18 atoms, 48 k-points, spin-polarised): 39 s on 16 vCPUs (AMD EPYC).", "HSE06 single point, 5 runs (spin-polarised, cell with vacuum): from 1.9 min (36 atoms, 9 k-points) to 16 min (72 atoms, 8 k-points) on 16 vCPUs (AMD EPYC), summing to 43 min.", "Together these used 39 vCPU-hours and 19 s of an H100.", "These runs were for 5 cuts of its faces together."]}}